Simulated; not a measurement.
{"formula": "FeRhAs6", "space_group": "C2/m", "property": "magnetic moments under pressure", "method": {"name": "r²SCAN, from cells of slightly less and more volume with the shape and atoms relaxed, at 0 K", "program": "dft", "known_error": "In our tests of r²SCAN on three strongly magnetic metals, the net moment's fall with pressure was within 12% of the measured one in two of them, but three times too small in YFe₂, and in 29 crystals whose d ln m/d ln V was 1 or more, another meta-GGA found no magnetic order in half, and typically differed by a factor of two in the rest."}, "notes": ["The remaining notes are on the crystal's structure and ground state.", "r²SCAN puts the magnetic metals Cr, Fe and Co too low in energy beside many of their compounds, so one that has been made can seem unstable, most of all where that element is among its competing phases.", "r²SCAN can give a metal moments that are too large, or that the real one lacks, and can choose the wrong order."], "caution": "The crystal's structure or ground state is in some doubt; see the notes after the results.", "structure": {"cell": {"a": 11.876, "b": 8.405, "c": 8.399, "beta": 134.99}, "sites": [["Fe", "4e", 0.25, 0.25, 0], ["Rh", "4f", 0.25, 0.25, 0.5], ["As", "4i", 0.1439, 0, 0.2957], ["As", "4i", 0.1515, 0, 0.9979], ["As", "8j", 0.0054, 0.3473, 0.6534], ["As", "8j", 0.1532, 0.3524, 0.1476]], "relaxed_in": "r²SCAN", "starting_structure": "a calculated one from the Alexandria database"}, "values": {"log_moment_slope_with_log_volume": 2.47, "hydrostatic_bulk_modulus_GPa": 115}, "ground_state": {"method": "r²SCAN", "program": "dft", "energy_above_hull_meV_per_atom": 9, "magnetic_order": "antiferromagnetic"}, "notes_on_the_results": {"notes": ["With 2% less and more volume (steps of 0.02 in ln V), and the shape and atoms relaxed, in the same magnetic order, the pressure changes by +2.42 and −2.20 GPa, which is a bulk modulus of 115 GPa. Each 1% of volume changes a by 0.35%, b by 0.33% and c by 0.34%, and the angles too.", "The integral of the spin density's size, which is 0.20 μB per atom, changes by −4.85% when squeezed and by +5.03% when stretched, so d ln m/d ln V is 2.47.", "The remaining notes are on the crystal's structure and ground state.", "The ground state's bands, in r²SCAN, touch or overlap only slightly, and that functional can close a real gap."]}, "run_times": {"this_property": ["r²SCAN relaxation in a fixed cell, 7 runs (32 atoms, 150 k-points, spin-polarised): from 2.2 min (1 step) to 6.7 min (3 steps) on 16 vCPUs (Intel Xeon), summing to 32 min."]}}